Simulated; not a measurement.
{"formula": "NaAgAlF6", "space_group": "P4_2nm", "property": "magnetic ground state among collinear orders", "method": {"name": "r²SCAN", "program": "dft", "known_error": "On insulators without a U in our tests, it told rightly whether a magnet has a net moment or is an antiferromagnet in 124 of 135, missed measured ordered moments by 0.4 μB on average, and gave an order to 9 of 22 that really have none. Its competing phases and elements may have used any of our builds. Put on one zero, their energies agreed within 0.13 meV per atom in nine of ten, but about one magnetic run in fifty ended in another state."}, "notes": ["The moments are spins alone, and a site's is that within a sphere whose radius is about 0.4 of its atom's shortest bond.", "A label such as F2 counts that element's sites, in the structure's order."], "caution": "Some of these results are doubtful; see the notes after them.", "values": {"magnetic_order": "antiferromagnetic", "kind_of_order_is_decided_in_this_method": true, "net_moment_μB_per_formula_unit": 0.0, "site_moments_μB": {"Ag": [0.61, -0.61], "F2": [0.1, -0.1], "F3": [0.03, -0.03]}, "list_of_orders": [{"order": "the ground state's order (spins opposed in half of the Ag–Ag pairs at 4.78 Å and half at 5.94 Å)", "energy_meV_per_magnetic_atom": -9.5}, {"order": "parallel spins", "energy_meV_per_magnetic_atom": 0}, {"order": "spins opposed in none of the Ag–Ag pairs at 4.78 Å and half at 5.94 Å", "energy_meV_per_magnetic_atom": 0.2}, {"order": "spins opposed in none of the Ag–Ag pairs at 4.78 Å and all at 5.94 Å", "energy_meV_per_magnetic_atom": 0.5}, {"order": "spins opposed in all of the Ag–Ag pairs at 4.78 Å and half at 5.94 Å", "energy_meV_per_magnetic_atom": 0.5}]}, "structure": {"cell": {"a": 4.776, "c": 9.778}, "sites": [["Na", "2a", 0, 0, 0], ["Ag", "2a", 0, 0, 0.3246], ["Al", "2a", 0, 0, 0.6609], ["F", "4c", 0.1825, 0.1825, 0.5282], ["F", "4c", 0.1878, 0.1878, 0.8049], ["F", "4c", 0.2367, 0.2367, 0.1651]], "relaxed_in": "r²SCAN", "starting_structure": "a calculated one from the Alexandria database"}, "ground_state": {"method": "r²SCAN", "program": "dft", "energy_above_hull_meV_per_atom": 52}, "notes_on_the_results": {"notes": ["By their coarse meshes of k-points, the list's energies can be several meV off.", "Spins are opposed in half of the Ag–Ag pairs at 4.78 Å and in half at 5.94 Å. The spins form (100) layers 2.4 Å apart, two up and two down.", "This is the lowest state found from eight collinear starts. The list's distances and energies, per Ag, are from rougher runs with fewer k-points, on the structure relaxed from parallel spins. With the full k-points, and relaxed only where that promised a gain, this state lies 9.5 meV per Ag below parallel spins. Relaxing this order promised next to no gain, so its structure is the one to which the parallel start relaxed. The list leaves out the state without moments, which lies at +282.", "Without a U, the gap in r²SCAN of a compound with moments on an open d shell can be several times too narrow."]}}